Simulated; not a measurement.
{"formula": "HfFe4Ge2", "space_group": "P4_2/mnm", "property": "magnetic ground state among collinear orders", "method": {"name": "r²SCAN", "program": "dft", "known_error": "On metals of V to Ni other than oxides and halides in our tests, it told rightly whether a magnet has a net moment or is an antiferromagnet in 82 of 96, made strong magnets' net moments 14% too large on average, and gave moments to 13 of 22 that have no magnetic order. Its competing phases and elements may have used any of our builds. Put on one zero, their energies agreed within 0.13 meV per atom in nine of ten, but about one magnetic run in fifty ended in another state."}, "notes": ["The moments are spins alone, and a site's is that within a sphere whose radius is about 0.4 of its atom's shortest bond.", "The values with spin–orbit coupling rest on a further run, with no atom moved and the spins started along c. All the others leave it out.", "Moments that are too large can reverse the polarisation's sign, as they do in iron.", "r²SCAN puts the magnetic metals Cr, Fe and Co too low in energy beside many of their compounds, so one that has been made can seem unstable, most of all where that element is among its competing phases.", "In our tests r²SCAN made most magnetic metals' net moments too large, a few by over half. A weak moment can be several times too large, and even a large one may not be real."], "caution": "Some of these results are doubtful; see the notes after them.", "values": {"magnetic_order": "ferromagnetic", "kind_of_order_is_decided_in_this_method": true, "net_moment_μB_per_formula_unit": 9.6, "magnetisation_T": 1.15, "site_moments_μB": {"Hf": -0.19, "Fe": 2.58}, "spin_polarisation_at_fermi_level_percent": -20, "with_spin_orbit": {"sizes_of_spin_moments_μB": {"Hf": 0.2, "Fe": 2.56}, "net_spin_moment_μB_per_formula_unit": 9.49}, "without_it_on_the_same_k_points": {"sizes_of_spin_moments_μB": {"Hf": 0.2, "Fe": 2.57}, "net_spin_moment_μB_per_formula_unit": 9.5}, "list_of_orders": [{"order": "parallel spins", "energy_meV_per_magnetic_atom": 0}, {"order": "spins opposed in none of the Fe–Fe pairs at 2.42 Å, none at 2.55 Å, half at 2.63 Å and all at 4.63 Å", "energy_meV_per_magnetic_atom": 16.8}, {"order": "spins opposed in none of the Fe–Fe pairs at 2.42 Å, none at 2.55 Å, half at 2.63 Å and none at 4.63 Å", "energy_meV_per_magnetic_atom": 45}, {"order": "spins opposed in all of the Fe–Fe pairs at 2.42 Å, none at 2.55 Å, half at 2.63 Å and none at 4.63 Å", "energy_meV_per_magnetic_atom": 49}]}, "structure": {"cell": {"a": 7.004, "c": 3.983}, "sites": [["Hf", "2a", 0, 0, 0], ["Fe", "8i", 0.1374, 0.6053, 0], ["Ge", "4f", 0.29, 0.29, 0]], "relaxed_in": "r²SCAN", "starting_structure": "a calculated one, made by putting other elements into a structure from the Materials Project or the Crystallography Open Database and relaxing it with the learned potential PET-OMat"}, "ground_state": {"method": "r²SCAN", "program": "dft", "energy_above_hull_meV_per_atom": 97}, "notes_on_the_results": {"notes": ["By their coarse meshes of k-points, the list's energies can be several meV off.", "The polarisation is averaged over about 0.1 eV, and is negative since it favours the minority spin.", "This is the lowest state found from 18 collinear starts. The list's distances and energies, per Fe, are from rougher runs with fewer k-points, on the structure relaxed from parallel spins. With the two compared states relaxed and with the full k-points, the best other state lies 5.2 meV per Fe higher. The list leaves out further states, from +66 up."]}}